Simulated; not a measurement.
{"material": "amorphous SiO₂/largely crystalline HfO₂ with an oxide layer of Ti, at 10.9×10¹⁴ cations/cm²", "family": "thinner and thicker dipole layers between amorphous silica and largely crystalline hafnia", "design": {"dopant": "Ti", "codopant": null, "share": 50, "cations": 12}, "added_cations_1e14_per_cm2": {"Ti": 10.88}, "method": "Learned potentials made this structure. NEP89 quenched the two films, and PET-MAD relaxed them, and then, with every mass set to 25 u, melted the middle of the stack at 5000 K, held it at 3200 K for 4.5 ps, cooled it to 1400 K in 9 ps and then to 100 K, and relaxed it. r²SCAN at 500 eV (PAW, Γ point, dipole correction) then relaxed it for up to 12 steps, towards 0.12 eV/Å. Atoms tagged 0 stayed where the potentials put them, and those tagged 2 moved as one body. The undoped stacks' and crystalline oxides' values were calculated beforehand in the DFT code, with the same PAW files. A threshold shift is the vacuum step of a blank, which is the same stack with a layer of HfO₂, less this stack's. The blank's layer has as many cations as this one. What HSE06 adds to the blank is taken from a blank with eight. No cell was tested for whether bonds still join the silica to the hafnia.", "check_against_measurements": "At this dose the method failed its check. With La, Al and Y, mean shifts from the blank were 0.37 V off, where predicting no shift gives 0.29, though the three came out in the measured order. From the stack with no layer, which wasn't the check's zero, they were 0.20 V off. The measured values were interpolated or scaled from other doses, and the other elements and quantities are unchecked at this one. Measured with Ti alone, in other stacks: about +0.25 V for 1 nm of its oxide (Maeng et al., Applied Physics Letters 96, 082905, 2010).", "limits": "There is no silicon channel, gate metal or fixed charge, and the layer was put at the interface by hand. The potentials have no explicit long-range electrostatics. PET-MAD's energies favour large dipoles more than r²SCAN's do, so it probably exaggerates differences between layers. The slab's free faces can set its gap. The melt's height is fixed by an assumed volume for each oxide, which the added thickness mostly repeats.", "note": "This is one small glass. Its step scatters from glass to glass by 0.6 to 1.2 V, depending on the layer, so only the mean of many is a prediction. A state's shares are as the DFT code divides it among the atoms, and another division would give other shares.", "zero_of_the_shifts": "The blank only adds HfO₂ to HfO₂, which should shift nothing, yet its vacuum step lies 0.41 ± 0.05 V from that of the stack with no layer, for an unknown cause. So the zero of these shifts is unsure by about that much, and those from the blank were mostly more negative than the measured ones. This layer's mean shift is negative from the blank and positive from the stack with no layer, so the calculation doesn't show which way it moves a threshold.", "threshold_shift_of_all_cells_V": {"mean": -0.198, "standard_error": 0.073, "cells": 126, "mean_from_the_stack_with_no_layer": 0.211}, "r2SCAN": {"vacuum_step_hafnia_less_silica_eV": -1.233, "slab_gap_eV": 3.057, "highest_filled_state_shares": {"Si": 0.0, "O": 0.95, "Hf": 0.05, "Ti": 0.0}, "lowest_empty_state_shares": {"Si": 0.0, "O": 0.19, "Hf": 0.01, "Ti": 0.8}, "threshold_shift_V": -0.995, "largest_force_left_eV_per_angstrom": 0.092, "dopants": {"Ti": {"effective_coordination_number": 4.26, "oxygen_bond_angstrom": 1.869, "share_of_its_oxygens_on_Si": 0.29, "share_of_its_oxygens_on_Hf": 0.32}}, "Si_O_Si_bridges": 43, "oxygens_on_one_Si": 10, "O_O_bonds": 0}, "structure_from_the_learned_potentials": {"cell_angstrom": [10.5, 10.5, 30.0], "elements": "Si O O O O O O Si O Si O O Si O Si Si O O O O O O O Si O Si Si Si O Si O O Si O Si O O O Si Si O O O O O O Si Si O O O O O O Si Si O O O O O Si Si O O O O Si O Si O Si O Hf Hf O Hf Hf Hf O O Hf Hf O O Hf Hf O Hf O O O O O O O Hf O Hf Hf O O O Hf O O O O O O Hf O O Hf O O O Hf O O O Hf O O O Hf O Hf O O O O O O O Hf Hf O Hf Hf O O O O O O O O Ti O O Ti O Ti Ti O Ti O O Ti Ti O O O O O O O O O O O Ti Ti Ti Ti Ti O O O", "tags": "000101010101000101100110101010011100000101101001111000110010110010111110122221212221221211212122211112212211221111111222222112211121212112212111111111111111111111111111111111111111", "positions_angstrom": [[4.192, 7.309, 6.211], [10.113, 2.678, 6.887], [5.676, 0.878, 5.089], [5.416, 4.107, 11.759], [7.445, 2.252, 6.594], [6.978, 5.676, 15.151], [2.158, 2.069, 6.365], [5.165, 8.134, 11.925], [2.629, 6.923, 5.983], [1.8, 2.382, 12.524], [1.363, 6.406, 8.311], [2.02, 7.229, 10.777], [7.486, 5.762, 8.545], [6.693, 7.176, 8.432], [5.198, 10.013, 5.908], [8.27, 0.333, 9.726], [8.448, 8.192, 6.344], [7.756, 5.38, 10.095], [8.563, 7.757, 11.119], [10.499, 6.681, 5.944], [5.989, 3.708, 5.221], [3.85, 3.315, 9.866], [0.132, 8.393, 9.759], [3.377, 1.341, 7.161], [3.755, 7.662, 12.56], [1.363, 6.176, 6.684], [9.767, 8.881, 11.046], [5.959, 2.256, 5.971], [5.33, 3.426, 14.355], [1.162, 3.162, 7.047], [6.44, 9.789, 6.929], [8.659, 5.618, 12.652], [0.83, 6.922, 9.746], [9.413, 10.433, 10.799], [8.837, 1.728, 7.192], [5.156, 6.067, 5.851], [8.263, 9.516, 8.747], [6.666, 4.734, 7.591], [5.213, 7.354, 9.049], [2.606, 6.603, 12.136], [4.788, 8.552, 5.305], [5.409, 1.585, 12.439], [4.856, 5.834, 9.665], [4.737, 2.256, 7.071], [6.939, 0.516, 10.628], [1.644, 3.34, 8.602], [6.424, 5.077, 5.997], [6.454, 0.406, 12.196], [10.382, 8.872, 12.56], [3.26, 2.938, 12.902], [0.6, 3.449, 12.806], [8.926, 6.031, 7.862], [8.643, 1.626, 8.799], [3.774, 10.405, 6.577], [4.876, 3.024, 12.857], [8.809, 6.132, 11.088], [4.245, 7.67, 7.808], [7.83, 5.786, 5.496], [5.104, 8.336, 10.303], [1.404, 4.589, 6.36], [2.759, 3.535, 15.755], [9.726, 8.978, 14.059], [8.938, 6.659, 6.351], [8.978, 0.225, 6.579], [7.635, 0.424, 13.285], [2.813, 1.052, 8.658], [10.301, 5.877, 10.482], [2.534, 2.402, 9.576], [1.797, 1.988, 10.942], [4.352, 4.65, 10.651], [6.201, 6.976, 12.402], [8.029, 9.513, 7.137], [6.137, 7.679, 19.596], [9.609, 1.556, 24.485], [4.361, 9.389, 23.384], [0.862, 7.95, 24.908], [6.11, 1.554, 24.485], [0.718, 3.074, 19.645], [9.609, 6.805, 24.483], [4.324, 9.687, 21.281], [2.611, 8.272, 23.091], [7.859, 9.392, 23.387], [2.61, 6.802, 24.481], [1.018, 4.376, 21.205], [0.857, 5.509, 24.85], [0.86, 4.138, 23.382], [9.679, 5.884, 20.792], [7.855, 5.512, 24.857], [2.641, 0.576, 20.787], [7.763, 9.7, 21.027], [7.861, 2.704, 24.911], [9.81, 7.216, 19.148], [6.11, 3.024, 23.095], [0.88, 9.643, 21.32], [7.861, 7.953, 24.911], [4.359, 7.95, 24.909], [7.858, 4.142, 23.385], [7.26, 1.404, 15.992], [8.073, 8.334, 19.175], [6.116, 0.575, 20.743], [7.781, 1.768, 21.0], [2.61, 3.022, 23.09], [4.358, 2.701, 24.909], [4.303, 8.507, 19.492], [7.855, 0.262, 24.859], [9.598, 0.302, 22.9], [2.996, 4.703, 18.943], [6.124, 4.573, 19.346], [0.862, 2.7, 24.909], [2.606, 0.298, 22.899], [2.669, 5.753, 20.768], [7.999, 6.969, 20.906], [4.265, 6.954, 20.936], [4.518, 3.237, 19.459], [2.804, 7.12, 15.768], [4.378, 2.549, 17.363], [2.504, 9.713, 19.303], [0.86, 9.388, 23.383], [9.609, 8.276, 23.096], [6.105, 0.301, 22.899], [0.857, 0.259, 24.852], [4.36, 4.139, 23.382], [2.607, 5.548, 22.898], [9.548, 1.991, 19.3], [4.275, 4.385, 21.216], [6.11, 6.802, 24.484], [6.104, 5.551, 22.897], [6.183, 6.0, 20.811], [0.858, 1.604, 21.026], [0.963, 6.944, 21.078], [4.36, 0.259, 24.855], [8.252, 2.954, 13.431], [6.111, 8.275, 23.096], [2.552, 2.09, 19.122], [9.598, 5.552, 22.898], [7.927, 3.31, 19.484], [9.487, 0.555, 20.775], [9.61, 3.026, 23.096], [2.61, 1.552, 24.482], [0.86, 8.464, 19.704], [4.36, 5.508, 24.854], [5.713, 7.861, 15.127], [7.898, 4.463, 21.217], [9.736, 4.51, 19.361], [3.148, 5.193, 11.586], [10.046, 5.373, 15.094], [0.804, 3.165, 17.561], [1.783, 0.809, 16.382], [2.898, 6.171, 17.478], [2.945, 9.536, 14.705], [0.438, 8.382, 15.026], [4.509, 3.726, 15.936], [4.977, 10.259, 16.425], [7.36, 6.699, 13.759], [1.135, 6.634, 15.144], [5.335, 10.218, 19.058], [4.262, 8.76, 15.785], [2.492, 7.191, 19.011], [7.49, 7.166, 17.502], [9.915, 4.165, 16.678], [8.383, 1.477, 14.627], [1.544, 1.069, 13.439], [4.476, 7.774, 17.464], [7.558, 9.902, 17.9], [8.382, 8.135, 14.191], [1.189, 5.757, 16.94], [9.812, 0.003, 14.652], [8.371, 3.876, 17.399], [4.673, 5.333, 16.809], [6.333, 1.996, 18.955], [1.612, 6.348, 13.388], [9.801, 2.872, 15.296], [6.32, 0.537, 17.476], [1.438, 10.442, 14.829], [6.142, 6.679, 16.542], [2.384, 2.295, 17.147], [9.644, 4.012, 13.726], [4.402, 1.759, 20.859], [5.604, 9.56, 12.478], [9.779, 9.696, 19.313]]}, "structure_after_r2SCAN": {"cell_angstrom": [10.5, 10.5, 30.0], "elements": "Si O O O O O O Si O Si O O Si O Si Si O O O O O O O Si O Si Si Si O Si O O Si O Si O O O Si Si O O O O O O Si Si O O O O O O Si Si O O O O O Si Si O O O O Si O Si O Si O Hf Hf O Hf Hf Hf O O Hf Hf O O Hf Hf O Hf O O O O O O O Hf O Hf Hf O O O Hf O O O O O O Hf O O Hf O O O Hf O O O Hf O O O Hf O Hf O O O O O O O Hf Hf O Hf Hf O O O O O O O O Ti O O Ti O Ti Ti O Ti O O Ti Ti O O O O O O O O O O O Ti Ti Ti Ti Ti O O O", "tags": "000101010101000101100110101010011100000101101001111000110010110010111110122221212221221211212122211112212211221111111222222112211121212112212111111111111111111111111111111111111111", "positions_angstrom": [[4.192, 7.309, 6.211], [10.113, 2.678, 6.887], [5.676, 0.878, 5.089], [5.625, 3.967, 11.516], [7.445, 2.252, 6.594], [7.336, 5.678, 15.113], [2.158, 2.069, 6.365], [5.353, 8.094, 11.902], [2.629, 6.923, 5.983], [2.032, 2.432, 12.512], [1.363, 6.406, 8.311], [2.21, 7.158, 10.711], [7.486, 5.762, 8.545], [6.693, 7.176, 8.432], [5.198, 10.013, 5.908], [8.337, 0.323, 9.721], [8.448, 8.192, 6.344], [7.824, 5.436, 10.098], [8.716, 7.813, 11.137], [10.499, 6.681, 5.944], [5.989, 3.708, 5.221], [3.881, 3.325, 9.769], [0.303, 8.428, 9.775], [3.377, 1.341, 7.161], [3.943, 7.638, 12.55], [1.363, 6.176, 6.684], [9.924, 8.931, 11.04], [5.959, 2.256, 5.971], [5.693, 3.602, 14.128], [1.162, 3.162, 7.047], [6.44, 9.789, 6.929], [8.833, 5.651, 12.63], [0.94, 6.937, 9.758], [9.539, 10.463, 10.739], [8.837, 1.728, 7.192], [5.156, 6.067, 5.851], [8.263, 9.516, 8.747], [6.666, 4.734, 7.591], [5.213, 7.354, 9.049], [2.803, 6.587, 12.09], [4.788, 8.552, 5.305], [5.643, 1.514, 12.548], [4.89, 5.826, 9.614], [4.737, 2.256, 7.071], [7.034, 0.47, 10.651], [1.644, 3.34, 8.602], [6.424, 5.077, 5.997], [6.669, 0.34, 12.238], [10.611, 8.96, 12.518], [3.534, 2.89, 12.825], [0.925, 3.585, 12.816], [8.926, 6.031, 7.862], [8.643, 1.626, 8.799], [3.774, 10.405, 6.577], [5.141, 3.005, 12.736], [8.905, 6.175, 11.075], [4.245, 7.67, 7.808], [7.83, 5.786, 5.496], [5.171, 8.347, 10.299], [1.404, 4.589, 6.36], [3.233, 3.611, 15.556], [10.015, 9.037, 14.04], [8.938, 6.659, 6.351], [8.978, 0.225, 6.579], [7.93, 0.376, 13.231], [2.813, 1.052, 8.658], [10.399, 5.911, 10.484], [2.562, 2.411, 9.552], [1.892, 2.016, 10.95], [4.464, 4.603, 10.575], [6.398, 6.921, 12.303], [8.029, 9.513, 7.137], [6.619, 7.872, 19.342], [10.109, 1.748, 24.213], [4.862, 9.582, 23.112], [1.363, 8.143, 24.636], [6.61, 1.747, 24.213], [1.227, 3.249, 19.387], [10.109, 6.998, 24.212], [4.823, 9.857, 21.009], [3.111, 8.465, 22.819], [8.359, 9.585, 23.115], [3.111, 6.995, 24.209], [1.47, 4.57, 20.935], [1.357, 5.702, 24.578], [1.36, 4.331, 23.11], [10.175, 6.042, 20.486], [8.355, 5.704, 24.585], [3.131, 0.745, 20.523], [8.25, 9.872, 20.751], [8.362, 2.897, 24.639], [10.308, 7.386, 18.867], [6.611, 3.217, 22.824], [1.373, 9.834, 21.046], [8.362, 8.146, 24.639], [4.86, 8.143, 24.638], [8.359, 4.334, 23.113], [7.553, 1.638, 15.789], [8.572, 8.51, 18.915], [6.603, 0.738, 20.482], [8.266, 1.932, 20.764], [3.111, 3.215, 22.818], [4.858, 2.894, 24.637], [4.773, 8.665, 19.242], [8.356, 0.455, 24.588], [10.098, 0.496, 22.628], [3.396, 4.808, 18.741], [6.588, 4.761, 19.098], [1.363, 2.893, 24.637], [3.106, 0.491, 22.627], [3.144, 5.931, 20.519], [8.502, 7.144, 20.615], [4.747, 7.123, 20.674], [4.997, 3.397, 19.23], [3.187, 7.174, 15.566], [4.859, 2.607, 17.14], [2.991, 9.871, 19.043], [1.361, 9.581, 23.111], [10.109, 8.469, 22.824], [6.606, 0.494, 22.627], [1.357, 0.452, 24.58], [4.86, 4.332, 23.11], [3.107, 5.74, 22.626], [10.039, 2.176, 19.066], [4.765, 4.563, 20.957], [6.611, 6.995, 24.212], [6.604, 5.744, 22.626], [6.672, 6.19, 20.548], [1.356, 1.793, 20.775], [1.441, 7.129, 20.821], [4.861, 0.452, 24.583], [8.618, 2.947, 13.251], [6.612, 8.468, 22.824], [3.042, 2.222, 18.888], [10.098, 5.744, 22.626], [8.393, 3.456, 19.249], [9.985, 0.736, 20.514], [10.11, 3.219, 22.824], [3.111, 1.746, 24.21], [1.344, 8.638, 19.448], [4.86, 5.701, 24.582], [6.146, 7.826, 14.915], [8.425, 4.652, 20.936], [10.247, 4.686, 18.993], [3.374, 5.157, 11.637], [10.345, 5.461, 15.059], [1.27, 3.237, 17.302], [2.212, 0.826, 16.296], [3.33, 6.271, 17.262], [3.297, 9.604, 14.558], [0.79, 8.485, 14.975], [4.98, 3.828, 15.759], [5.464, 10.313, 16.109], [7.55, 6.789, 13.736], [1.453, 6.712, 15.076], [5.762, 10.397, 18.782], [4.705, 8.839, 15.523], [2.97, 7.341, 18.763], [7.976, 7.319, 17.281], [10.271, 4.265, 16.583], [8.727, 1.539, 14.475], [1.747, 1.132, 13.428], [4.94, 7.902, 17.211], [8.017, 10.102, 17.65], [8.73, 8.119, 14.184], [1.606, 5.83, 16.804], [10.096, 0.056, 14.64], [8.678, 3.981, 17.208], [5.066, 5.42, 16.693], [6.793, 2.159, 18.748], [1.767, 6.377, 13.311], [10.095, 2.961, 15.194], [6.724, 0.681, 17.248], [1.773, 10.461, 14.774], [6.566, 6.759, 16.453], [2.845, 2.37, 16.93], [9.915, 4.111, 13.655], [4.889, 1.931, 20.624], [5.834, 9.482, 12.534], [10.266, 9.874, 19.05]]}, "run_times": ["melt and quench of 2 cells with the learned potential PET-MAD, 64 runs (180 atoms): 2,387 to 5,662 s each on 4 vCPUs (AMD EPYC, Intel Xeon).", "r²SCAN relaxation, 128 runs (180 atoms): 97 to 650 s each on 16 vCPUs (AMD EPYC, Intel Xeon).", "HSE06 single point, 4 runs (180 atoms): 464 to 600 s each on 16 vCPUs (AMD EPYC)."]}